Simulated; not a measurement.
{"formula": "Al4C2SeS", "space_group": "I-4", "property": "Seebeck coefficient against doping and temperature", "of": {"carriers": "electrons"}, "method": {"name": "Boltzmann equation at a constant relaxation time, on HSE06's bands with spin–orbit coupling, as our own script fitted them to its levels and r²SCAN's", "program": "The DFT code and BoltzTraP2 26.3.1"}, "notes": ["BoltzTraP2 interpolated the bands from 304 k-points that symmetry leaves distinct, and misses further points near the edges by about 1 meV.", "Each mass is that of one parabolic band with as many electrons and the same conductivity or Seebeck coefficient.", "The values without an axis are for grains of all orientations side by side.", "While one sign of carrier conducts, the coefficient depends on how the relaxation time changes with energy, and not on its length. The second set of values has scattering in proportion to the density of states, which in doped crystals missed measurements by more, nearly always falling short, and sometimes had the wrong sign.", "Doping only moves the Fermi level in the static crystal's bands, which is crude at 10²¹ per cm³. Phonon drag and polarons are left out, and whether the crystal can be so doped or so heated isn't calculated.", "The remaining notes are on the crystal's structure and ground state.", "The gap in r²SCAN is typically 20 to 30% too narrow, by our tests."], "caution": "Some of these results are doubtful; see the notes after them.", "structure": {"cell": {"a": 5.099, "c": 9.741}, "sites": [["Al", "8g", 0.1685, 0.2448, 0.1273], ["C", "2a", 0, 0, 0], ["C", "2c", 0, 0.5, 0.25], ["Se", "2b", 0, 0, 0.5], ["S", "2d", 0, 0.5, 0.75]], "relaxed_in": "r²SCAN", "starting_structure": "a calculated one from the Open Quantum Materials Database"}, "values": {"net_doping_per_cm3": [1e+18, 1e+19, 1e+20, 1e+21], "seebeck_coefficient_microvolt_per_K": {"300 K": [-349, -165, -59, null], "600 K": [-448, -257, -112, null], "900 K": [-516, -322, -157, null]}, "seebeck_coefficient_with_scattering_by_density_of_states_microvolt_per_K": {"300 K": [-299, -123, -18, null], "600 K": [-386, -195, -51, null], "900 K": [-440, -246, -84, null]}, "seebeck_coefficient_by_axis_microvolt_per_K": {"a": {"300 K": [-348, -164, -56, null], "600 K": [-446, -254, -108, null], "900 K": [-512, -318, -152, null]}, "c": {"300 K": [-350, -167, -68, null], "600 K": [-457, -266, -124, null], "900 K": [-530, -336, -170, null]}}, "conductivity_over_relaxation_time_1e18_per_ohm_m_s": {"300 K": [0.089, 0.88, 8.2, null], "600 K": [0.086, 0.85, 8.0, null], "900 K": [0.082, 0.82, 7.9, null]}, "conductivity_over_relaxation_time_by_axis_1e18_per_ohm_m_s": {"a": {"300 K": [0.1, 1.0, 9.3, null], "600 K": [0.1, 0.99, 9.1, null], "900 K": [0.095, 0.94, 8.8, null]}, "c": {"300 K": [0.057, 0.57, 5.8, null], "600 K": [0.057, 0.57, 5.9, null], "900 K": [0.058, 0.58, 6.0, null]}}, "fermi_level_above_the_conduction_band_bottom_eV": {"300 K": [-0.04, 0.04, 0.22, null], "600 K": [-0.13, 0.0, 0.2, null], "900 K": [-0.26, -0.07, 0.17, null]}, "conductivity_mass_in_electron_masses": {"300 K": [0.32, 0.32, 0.35, null], "600 K": [0.33, 0.33, 0.35, null], "900 K": [0.34, 0.34, 0.36, null]}, "seebeck_mass_in_electron_masses": {"300 K": [0.32, 0.33, 0.43, null], "600 K": [0.35, 0.36, 0.44, null], "900 K": [0.4, 0.41, 0.47, null]}, "highest_power_factor_over_relaxation_time_1e10_W_per_m_K2_s": {"300 K": 3.0, "600 K": 11, "900 K": 23}, "doping_at_that_power_factor_per_cm3": {"300 K": 2e+20, "600 K": 2e+20, "900 K": 5e+20}, "seebeck_coefficient_at_that_power_factor_microvolt_per_K": {"300 K": -49, "600 K": -79, "900 K": -78}, "with_a_coefficient_of_at_least_100_microvolt_per_K": {"highest_power_factor_over_relaxation_time_1e10_W_per_m_K2_s": {"300 K": 2.5, "600 K": 10, "900 K": 23}, "doping_at_that_power_factor_per_cm3": {"300 K": 2e+19, "600 K": 1e+20, "900 K": 3e+20}, "seebeck_coefficient_at_that_power_factor_microvolt_per_K": {"300 K": -124, "600 K": -100, "900 K": -100}}, "gap_of_these_bands_eV": 2.24}, "ground_state": {"method": "r²SCAN", "program": "dft", "energy_above_hull_meV_per_atom": 8, "magnetic_order": "none"}, "notes_on_the_results": {"notes": ["The bands are r²SCAN's, corrected by a fit to HSE06's own levels at 62 k-points. Near the edges the fit misses a point that is left out of it by about 1 meV, on average.", "The bands have a gap of 2.24 eV, against a gap of 1.84 eV in r²SCAN with spin–orbit coupling.", "Within 0.3 eV of their bottom, the conduction bands have minima at Γ (one valley) and at the zone-boundary point k = (0, 0, 1) (one valley, 0.19 eV higher). Here k is in the reciprocal axes of the conventional cell. Valleys with a barrier of under 15 meV between them count as one.", "A null Seebeck coefficient at one doping is where the Fermi level would lie over 0.5 eV beyond the gap, which wasn't calculated.", "The highest power factor is sought among the dopings of 10¹⁷ to 10²¹ per cm³ that give the coefficient the carriers' own sign, and leave the Fermi level within 0.5 eV of the gap. At 900 K it is still rising at one of those limits. At 300, 600 and 900 K its coefficient is under 100 μV/K in size, so the carriers' own conduction of heat would leave a poor thermoelectric."], "on_the_method": {"known_error": "In our only tests with gaps over 1 eV in r²SCAN, on three oxides and TiCoSb, whose gaps reach 2.2 eV, it fell short of all 14 measured coefficients, typically by a third."}}, "run_times": {"this_property": ["r²SCAN+SOC single point with band energies, 3 runs (8 atoms, 75 k-points): from 10 s (bands at 48 k-points) to 18 s (bands at 129 k-points) on 16 vCPUs (AMD EPYC), summing to 46 s.", "r²SCAN+SOC single point with band energies (8 atoms, 75 k-points, bands at 14 k-points): 19 s on 4 vCPUs (AMD EPYC).", "Gaussian-process model of a hybrid's correction to the bands, 3 runs: 1 to 2 s each on 4 vCPUs (AMD EPYC), summing to 5 s.", "HSE06+SOC single point with band energies, 2 runs (8 atoms, 4×4×4 k-mesh, light settings): 93 s (bands at 20 k-points) and 96 s (bands at 28 k-points) on 16 vCPUs (AMD EPYC).", "BoltzTraP2, band interpolation and Boltzmann transport (8 atoms, 14 bands, 304 irreducible k-points): 9 s on 4 vCPUs (AMD EPYC).", "BoltzTraP2, band interpolation and search for valleys (8 atoms, 14 bands, 304 irreducible k-points): 4 s on 4 vCPUs (AMD EPYC).", "Together these used 65 vCPU-minutes."]}}